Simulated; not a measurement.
{"formula": "Cs2PaI2Cl4", "space_group": "I4/mmm", "property": "refractive index and optical absorption", "method": {"name": "r²SCAN+rVV10 by independent particles, moved to HSE06's gap, without excitons, local fields, phonons or spin–orbit coupling", "program": "dft", "known_error": "We have no test on magnets, and in our tests on 54 other crystals with direct gaps over 1.2 eV, it missed the refractive index measured below the gap by 3% on average."}, "notes": ["Spin–orbit coupling, which is left out, splits a partly filled f shell, and may change the gap and this spectrum markedly.", "The onsets share the error of HSE06's gap. We have no test on such magnets, and in our tests on four magnetic dioxides of actinides HSE06 missed the measured gap by 0.3 eV on average.", "Coordinates of k are in the reciprocal axes of the conventional cell.", "The remaining notes are on the crystal's structure and ground state.", "Few compounds of Pa have been made, so a missing competing phase is likelier than usual.", "A partly filled 5f shell has several states in r²SCAN, and a calculation can end in one that is up to 0.1 eV per atom above the lowest, with another gap and another ranking of the magnetic orders.", "r²SCAN puts the filled 5f levels of protactinium too high and the empty ones too low, so the real gap may be much wider than r²SCAN's, as it was by 1.5 to 2 eV in our tests of three dioxides.", "With spin–orbit coupling a gap in r²SCAN+rVV10 is usually too narrow, so it needn't be nearer the real one than the gap without.", "r²SCAN+rVV10 can choose the wrong magnetic order, or give one to a crystal that really has none."], "caution": "Some of these results are doubtful; see the notes after them.", "values": {"refractive_index_at_long_wavelengths": 1.74, "electronic_permittivity": 3.03, "refractive_index_at_589_nm": 1.77, "refractive_index_at_589_nm_by_polarisation": {"across c": 1.75, "along c": 1.81}, "birefringence_at_long_wavelengths": 0.05, "birefringence_at_589_nm": 0.057, "abbe_number": 39, "onset_of_direct_absorption_at_1_per_μm_eV": 4.37, "onset_above_band_gap_eV": 1.08, "onset_of_direct_absorption_at_10_per_μm_eV": 5.94, "direct_absorption_at_589_nm_per_μm": 0, "efficiency_of_an_ideal_solar_cell_0.5_μm_thick_by_direct_absorption_percent": 0.0}, "structure": {"cell": {"a": 7.899, "c": 10.928}, "sites": [["Cs", "4d", 0, 0.5, 0.25], ["Pa", "2a", 0, 0, 0], ["I", "4e", 0, 0, 0.2782], ["Cl", "8h", 0.2354, 0.2354, 0]], "relaxed_in": "r²SCAN+rVV10", "starting_structure": "a calculated one from the Alexandria database"}, "ground_state": {"method": "r²SCAN+rVV10", "program": "dft", "energy_above_hull_meV_per_atom": 19, "magnetic_order": "ferromagnetic", "kind_of_order_is_decided_in_this_method": false}, "notes_on_the_results": {"notes": ["Every transition is moved up by 2.09 eV, which makes the least direct gap 3.29 eV, as in HSE06. That is also its band gap.", "The transition across r²SCAN+rVV10's least direct gap, at the zone-boundary point k = (0.5, 0, 0.5), is forbidden or nearly so: its Kane energy 2|p|²/m is under 0.01 eV. No transition at that point up to 3.0 eV higher has a mean Kane energy of 1 eV.", "Direct absorption that is under 1 per μm, but can still matter in a thick piece, begins at the least direct gap of 3.29 eV.", "Some polarisation reaches 1 per μm at 4.32 eV, and at 4.66 eV all of them do, a spread of 0.34 eV. By axis, it is first reached at 4.32 eV across c and 4.66 eV along c.", "Up to 10 eV, the mean ε₂, smoothed by 0.1 eV, has peaks of 0.18 at 4.8 eV, 1.5 at 6.1 eV, 2.9 at 7.3 eV and 5.4 at 9.2 eV.", "The shift exceeds the gap that it corrects, so the strength of the absorption near the edge is uncertain. Where that absorption is strong, the index is uncertain too, even at long wavelengths. In a magnet one shift for all transitions is crude, and those within an ion's own shell, which colour many such crystals, are missing. With Pa, spin–orbit coupling could lower the edge by anything from almost nothing to about 1.2 eV, and no value from this spectrum is corrected for that. If p, d or f levels of Pa and I form a band edge, spin–orbit coupling mixes them, which can brighten a weak or forbidden transition, though not one that parity forbids, and can shrink the spread between polarisations. r²SCAN+rVV10 misplaces the f levels of Pa, so the transitions from or to them are unreliable.", "The remaining notes are on the crystal's structure and ground state.", "The ground state's moments on protactinium are the spins alone, without the orbital moments that spin–orbit coupling brings. The real moments on protactinium, and their order, may be quite different, or they may vanish.", "The magnetic order is undecided, since the lowest states are too close to rank with confidence. The spins lie 7.8 Å or more apart and hardly couple, so they would be paramagnetic at all but the lowest temperatures."]}, "run_times": {"this_property": ["HSE06 single point with band energies, 2 runs (9 atoms, 3×3×3 k-mesh, bands at 4 k-points, spin-polarised): 82 to 98 s each on 16 vCPUs (AMD EPYC).", "PBEsol+U single point, 2 runs (9 atoms, 2×2×2 k-mesh, spin-polarised): 6 s each on 4 vCPUs (AMD EPYC).", "PBEsol+U search for the lowest filling of the orbitals (9 atoms, 2×2×2 k-mesh, spin-polarised, light settings): 8 s on 4 vCPUs (Intel Xeon).", "r²SCAN+rVV10 single point with independent-particle optics, 2 runs (9 atoms, 128 k-points, spin-polarised): 2.3 min (1 k-point for the optics, 29 empty bands) and 13 min (70 empty bands, k·p interpolation between the k-points) on 4 vCPUs (Intel Xeon).", "Together these used 1.9 vCPU-hours."]}}